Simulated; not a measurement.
{"formula": "Na3Sr2YbBiAs2", "space_group": "Amm2", "property": "band gap", "method": {"name": "HSE06, without phonons or spin–orbit coupling, but for the values that name the coupling", "program": "dft", "known_error": "In our tests on two compounds of divalent ytterbium, HSE06's gap without spin–orbit coupling was 0.3 and 0.85 eV narrower than the measured one."}, "notes": ["The change that spin–orbit coupling makes to the gap is from HSE06 made self-consistent with it.", "HSE06 puts ytterbium's filled 4f levels too high, so a gap that starts from them is too narrow, and far too narrow with the coupling.", "The remaining notes are on the crystal's structure and ground state.", "r²SCAN binds trivalent Yb too weakly, by about 0.6 eV for each Yb atom beyond its usual error, and divalent YbCl₂ by 0.4, in our tests against measurement."], "caution": "Some of these results are doubtful; see the notes after them.", "structure": {"cell": {"a": 4.629, "b": 13.417, "c": 7.928}, "sites": [["Na", "2a", 0, 0, 0], ["Na", "4d", 0, 0.1272, 0.381], ["Sr", "4e", 0.5, 0.216, 0.0333], ["Yb", "2b", 0.5, 0, 0.6771], ["Bi", "2b", 0.5, 0, 0.2629], ["As", "4d", 0, 0.1604, 0.749]], "relaxed_in": "r²SCAN+rVV10", "starting_structure": "a calculated one from the Open Quantum Materials Database"}, "values": {"band_gap_eV": 0.88, "gap_type": "direct", "valence_top_at": "Γ", "conduction_bottom_at": "Γ", "least_direct_gap_eV": 0.88, "band_gap_with_spin_orbit_eV": 0.62, "least_direct_gap_with_spin_orbit_eV": 0.62}, "ground_state": {"method": "r²SCAN+rVV10", "program": "dft", "energy_above_hull_meV_per_atom": 76, "band_gap_eV": 0.0, "band_gap_with_spin_orbit_eV": 0.0, "magnetic_order": "none"}, "notes_on_the_results": {"notes": ["The structure was relaxed as a metal's, since r²SCAN+rVV10 leaves it no gap.", "In so narrow a gap the coupling may have inverted the bands, which this calculation doesn't check.", "The remaining notes are on the crystal's structure and ground state.", "r²SCAN puts ytterbium's filled 4f states too high, which often closes a gap. In that functional the crystal's electrons nearly fill whole bands, so the real one may well be a semiconductor.", "Spin–orbit coupling takes the ground state's density of states at the Fermi level from 0.10 to 0.00 per eV per atom."]}, "run_times": {"this_property": ["HSE06 single point with band energies, 4 runs (9 atoms): from 65 s (45 k-points, bands at 5 k-points) to 2.0 min (60 k-points, bands at 5 k-points) on 16 vCPUs, summing to 5.7 min.", "HSE06+SOC single point with band energies, 2 runs (9 atoms, 45 k-points): 3.0 min (bands at 2 k-points) and 5.0 min (bands at 5 k-points) on 32 vCPUs (Intel Xeon).", "Together these used 5.7 vCPU-hours."]}}